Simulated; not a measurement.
{"formula": "C8H12MnN10O2", "space_group": "Cc", "property": "surface energy and band edges", "of": {"face": "(0 1 0)", "termination": "H, with H at 0.38 Å, H at 0.51 Å, H at 0.65 Å, 2 C at 1.05 Å, NH at 1.37 Å, N (out of ON2) at 1.55 Å, C at 1.92 Å, C at 2.02 Å, H at 2.11 Å, N at 2.47 Å, ON (out of ON2) at 3.13 Å, N at 3.41 Å, Mn at 4.46 Å and H at 4.87 Å beneath it as cut"}, "method": {"name": "r²SCAN+rVV10 on a slab, with HSE06 for the band edges that are marked so", "program": "dft", "known_error": "Magnets with a gap are untested, and on ten faces of other crystals ionisation energies were on average 0.8 eV too low in r²SCAN and 0.4 eV off in HSE06, and up to 1.7 and 1.1 too low."}, "notes": ["The slab was started in the crystal's magnetic order, and no other was tried at the face.", "The band edges are the crystal's own, and leave out the face's states in the gap.", "The moments are sizes, for each element's outermost atoms, however deep those lie. Each is within a sphere whose radius is about 0.4 of its atom's shortest bond, so a change in that bond at the face changes the value by that alone.", "The cut isn't flat, but goes round some atoms.", "The slab's atoms weren't shaken in DFT, so any distortion that orders the orbitals at the face may have been missed. In our tests with a U on six faces whose ions have a choice of orbitals, shaking lowered two surface energies, by 12 and 23%.", "The slab is bare and stoichiometric. A learned potential (PET-OMat) chose its cut and starting positions, from which r²SCAN+rVV10 relaxed it, with its middle held. A reconstruction may have been missed.", "The remaining notes are on the crystal's structure and ground state.", "Without a U, the gap in r²SCAN+rVV10 of a compound with moments on an open d shell can be several times too narrow.", "r²SCAN+rVV10 can choose the wrong magnetic order, or give one to a crystal that really has none."], "caution": "Some of these results are doubtful; see the notes after them.", "values": {"surface_energy_J_per_m2": 0.39, "ionisation_energy_eV": 4.19, "electron_affinity_eV": 1.52, "ionisation_energy_hse06_eV": 5.43, "electron_affinity_hse06_eV": 0.97, "gap_at_face_eV": 2.55, "empty_surface_states_below_conduction_bottom_eV": 0.12, "tensile_surface_stress_averaged_over_directions_N_per_m": 0.1, "outer_atoms_move_out_from_slab_middle_A": {"H": 0.12}, "moment_within_spheres_of_topmost_atoms_μB": {"Mn": 4.09}, "their_moment_within_spheres_in_the_crystal_μB": {"Mn": 4.2}}, "structure": {"cell": {"a": 9.279, "b": 18.164, "c": 8.326, "beta": 114.25}, "sites": [["Mn", "4a", 0.0005, 0.1328, -0.0015], ["C", "4a", 0.0081, 0.0165, 0.6979], ["C", "4a", 0.0159, 0.442, 0.8331], ["C", "4a", 0.1566, 0.445, 0.7819], ["C", "4a", 0.2856, 0.4909, 0.913], ["C", "4a", 0.2929, 0.2326, 0.2844], ["C", "4a", 0.3386, 0.1778, 0.7339], ["C", "4a", 0.3508, 0.2274, 0.5959], ["C", "4a", 0.4854, 0.1809, 0.907], ["O", "4a", 0.2927, 0.4416, 0.3954], ["O", "4a", 0.3971, 0.2919, 0.6287], ["N", "4a", 0.0619, 0.0521, 0.2105], ["N", "4a", 0.0894, 0.0549, 0.8453], ["N", "4a", 0.1823, 0.0551, 0.3712], ["N", "4a", 0.1993, 0.0074, 0.951], ["N", "4a", 0.2079, 0.2069, 0.1216], ["N", "4a", 0.2255, 0.2573, 0.0126], ["N", "4a", 0.304, 0.1967, 0.4339], ["N", "4a", 0.3169, 0.3093, 0.1052], ["N", "4a", 0.3625, 0.2959, 0.2783], ["N", "4a", 0.3881, 0.4532, 0.0541], ["H", "4a", 0.0112, 0.2624, 0.4527], ["H", "4a", 0.0882, 0.3426, 0.3934], ["H", "4a", 0.0489, 0.4152, 0.9609], ["H", "4a", 0.1212, 0.4707, 0.6529], ["H", "4a", 0.2001, 0.3895, 0.7762], ["H", "4a", 0.2368, 0.1974, 0.7566], ["H", "4a", 0.2639, 0.1424, 0.4184], ["H", "4a", 0.3127, 0.1215, 0.6842], ["H", "4a", 0.3659, 0.3974, 0.0622], ["H", "4a", 0.4186, 0.0884, 0.2344], ["H", "4a", 0.4644, 0.1495, 1.0069], ["H", "4a", 0.4721, 0.0028, 0.3394]], "relaxed_in": "r²SCAN+rVV10", "starting_structure": "a measured one from the Crystallography Open Database", "slab": {"atoms": 198, "thickness_A": 27.2, "surface_cell": {"a": 8.33, "b": 9.59, "gamma": 118.1}}}, "ground_state": {"method": "r²SCAN+rVV10", "program": "dft", "energy_above_hull_meV_per_atom": 203, "magnetic_order": "antiferromagnetic"}, "notes_on_the_results": {"notes": ["Relaxing moves H atoms by up to 1.5 Å, so the values are of a face that has rearranged, and may no longer end as it was cut.", "The cut breaks 2.8 Mn–N (2.22 Å) bonds per nm², besides 2.8 H···N (1.73 Å) hydrogen bonds, for the two new faces together.", "Another cut of this face gives 0.38 J/m².", "The remaining notes are on the crystal's structure and ground state.", "Its volume ends 7% smaller than in the measured structure from which it began."]}, "run_times": {"this_property": ["The learned potential PET-OMat, first guess at the structure, which DFT may not use (66 atoms): 54 s on 4 vCPUs (AMD EPYC).", "The learned potential PET-OMat, screening and relaxations of candidate slabs, 9 runs: from 6 s (at most 96 atoms) to 17 min (at most 200 atoms, 12 faces) on 16 vCPUs, summing to 43 min.", "r²SCAN+rVV10 single point, 15 runs (spin-polarised): from 24 s (66 atoms, 24 k-points) to 5.4 min (330 atoms, 6 k-points, cell with vacuum) on 16 vCPUs, summing to 29 min.", "r²SCAN+rVV10 relaxation in a fixed cell, 4 runs (4 k-points, spin-polarised, cell with vacuum): from 3.5 min (132 atoms, 20 steps) to 6.2 min (198 atoms, 20 steps) on 16 vCPUs, summing to 19 min.", "r²SCAN+rVV10 single point with band energies, 3 runs (spin-polarised): from 24 s (66 atoms, 20 k-points, bands at 1 k-point) to 7.9 min (198 atoms, 9 k-points, bands at 17 k-points, cell with vacuum) on 16 vCPUs, summing to 13 min.", "HSE06 single point with band energies (66 atoms, 20 k-points, bands at 2 k-points, spin-polarised): 1.8 min on 32 vCPUs (Intel Xeon).", "HSE06 single point, 2 runs (132 atoms, 4 k-points, spin-polarised, cell with vacuum): 3.2 min each on 16 vCPUs (AMD EPYC).", "Together these used 30 vCPU-hours.", "These runs were for 6 cuts of its faces together."]}}